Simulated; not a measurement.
{"formula": "Mg3Rh2Ga3", "space_group": "Cmcm", "property": "relaxed structure and formation energy", "method": {"name": "r²SCAN", "program": "dft", "known_error": "On alloys and other crystals with few anions or none in our tests, it missed measured formation enthalpies by 0.05 eV per atom and volumes by 1.5% on average. Its competing phases and elements may have used any of our builds. Put on one zero, their energies agreed within 0.13 meV per atom in nine of ten, but about one magnetic run in fifty ended in another state."}, "notes": ["A learned potential took the relaxation's first steps, and DFT finished it. No distortion of lower symmetry was looked for, except any that an order of spins or orbitals brings, so the crystal may be unstable against one.", "The hull is built from a list of measured and predicted phases of these elements, in the same method. Most of those were relaxed by a learned potential and then loosely by DFT, which in a few left the potential's cell as it was.", "In our tests the cohesive energies of 22 transition metals missed by 0.4 eV per atom on average, and a compound carries its elements' errors in proportion.", "The states at the Fermi level are averaged over about 0.1 eV.", "A label such as Mg1 counts that element's sites, in the structure's order.", "The formation energy is relative to hcp Mg, fcc Rh and α-Ga.", "Our list of phases has no other structure of this formula, so none was compared."], "values": {"formation_energy_eV_per_atom": -0.472, "energy_above_hull_meV_per_atom": 65, "cohesive_energy_eV_per_atom": 3.54, "band_gap_eV": 0.0, "states_at_fermi_level_per_eV_per_atom": 0.44, "unenhanced_sommerfeld_coefficient_mJ_per_K2_per_mol_of_atoms": 1.05, "density_g_per_cm3": 6.14, "volume_Å3_per_atom": 16.48, "magnetic_order": "none", "dimensions_of_bonding": 3, "is_polar": false, "nearest_neighbours_Å": {"Rh–Ga": 2.49, "Mg–Rh": 2.77, "Mg–Ga": 2.78}, "neighbours": {"Mg1": "3 Ga (1 at 2.78 and 2 at 2.80 Å), 4 Rh at 2.82 Å and 6 Mg (2 at 3.15 and 4 at 3.25 Å)", "Mg2": "3 Rh (2 at 2.77 and 1 at 2.82 Å), 6 Ga (2 at 2.85, 2 at 2.88 and 2 at 2.93 Å) and 4 Mg (2 at 3.15 and 2 at 3.25 Å)", "Rh": "4 Ga (1 at 2.49, 2 at 2.52 and 1 at 2.61 Å), 5 Mg (2 at 2.77 and 3 at 2.82 Å) and 2 Rh at 3.15 Å", "Ga1": "2 Rh at 2.49 Å (116° apart), 7 Mg (1 at 2.78, 2 at 2.80 and 4 at 2.85 Å) and 2 Ga at 3.15 Å", "Ga2": "3 Rh (2 at 2.52 and 1 at 2.61 Å), 5 Ga (2 at 2.82, 1 at 2.90 and 2 at 3.15 Å) and 4 Mg (2 at 2.88 and 2 at 2.93 Å) [distorted anticuboctahedron]"}, "lowest_mixture_of_other_formulas": [{"formula": "MgRhGa2", "space_group": "P2_1/c", "share_of_atoms": 0.5, "formation_energy_eV_per_atom": -0.572, "structure_is_by_analogy": true}, {"formula": "Mg3Rh2Ga2", "space_group": "R-3m", "share_of_atoms": 0.292, "formation_energy_eV_per_atom": -0.551, "structure_is_by_analogy": true}, {"formula": "Mg3RhGa", "space_group": "Cmcm", "share_of_atoms": 0.208, "formation_energy_eV_per_atom": -0.434, "structure_is_by_analogy": true}], "energy_above_that_mixture_meV_per_atom": 65}, "structure": {"cell": {"a": 3.155, "b": 10.185, "c": 16.414}, "sites": [["Mg", "4c", 0, 0.1423, 0.25], ["Mg", "8f", 0, 0.4632, 0.1173], ["Rh", "8f", 0, 0.2601, 0.6212], ["Ga", "4c", 0, 0.8692, 0.25], ["Ga", "8f", 0, 0.1391, 0.0187]], "relaxed_in": "r²SCAN", "before_relaxation": {"source": "a calculated one from the Alexandria database", "space_group": "Cmcm", "cell": {"a": 3.164, "b": 10.23, "c": 16.671}, "sites": [["Mg", "4c", 0, 0.1422, 0.25], ["Mg", "8f", 0, 0.4632, 0.1187], ["Rh", "8f", 0, 0.2611, 0.6213], ["Ga", "4c", 0, 0.8697, 0.25], ["Ga", "8f", 0, 0.1378, 0.0179]]}}, "notes_on_the_results": {"notes": ["No lower state came from starting with parallel or opposed spins."]}, "run_times": {"relaxation_and_ground_state": ["The learned potential PET-MAD, first guess at the structure, which DFT may not use (16 atoms): 9 s on 4 vCPUs (AMD EPYC).", "r²SCAN single point, 2 runs (16 atoms): 27 s (160 k-points, light settings) and 30 s (40 k-points, spin-polarised) on 4 vCPUs (Intel Xeon).", "r²SCAN single point, 8 runs: from 17 s (16 atoms, 441 k-points) to 35 s (32 atoms, 80 k-points, spin-polarised, light settings) on 16 vCPUs (Intel Xeon), summing to 3.3 min.", "r²SCAN relaxation (16 atoms, 160 k-points, 6 steps): 22 s on 16 vCPUs (Intel Xeon).", "r²SCAN single point with band energies (16 atoms, 216 k-points, bands at 170 k-points): 32 s on 16 vCPUs (Intel Xeon).", "Together these used 72 vCPU-minutes."]}}